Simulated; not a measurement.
{"formula": "ZnSn0.875Ge0.125As2", "space_group": "I-42d", "property": "random alloy", "of": {"alloy": "ZnSn1-xGexAs2", "x": 0.125}, "method": {"name": "r²SCAN+rVV10 on a special quasirandom cell of 96 atoms, at 0 K and without the entropy of mixing; the gap is HSE06's without spin–orbit coupling, self-consistent on one k-point, plus what a dense mesh adds in the end members, and with degenerate band edges averaged", "program": "The DFT code, and icet 4.0 for the arrangement", "known_error": "In our tests on 14 alloys of tetrahedral semiconductors, the gap (with spin–orbit coupling, where that was calculated) was on average 0.2 eV narrower than the measured one (mostly at low temperature); and six alloys' interaction parameters lay on average 0.03 eV from those fitted to phase diagrams, usually above."}, "notes": ["The gap with spin–orbit coupling is HSE06's, less the 0.10 eV that the coupling takes from the end members' gaps in r²SCAN+rVV10, in proportion.", "In our tests two codes' mixing energies differed by up to 1.3 meV per atom, which here would be 0.05 eV in the interaction parameter.", "The cell holds only 3 Ge atoms, so it is a rough stand-in for a random alloy, above all for the bowing.", "The distances are means over each shared site's 4 nearest atoms."], "values": {"band_gap_eV": 0.78, "band_gap_with_spin_orbit_eV": 0.68, "gap_type": "direct", "valence_top_at": "Γ", "conduction_bottom_at": "Γ", "bowing_at_this_x_eV": 0.26, "end_members_gaps_in_this_structure_eV": {"ZnSnAs2": 0.76, "ZnGeAs2": 1.12}, "mixing_energy_meV_per_atom": 3.3, "interaction_parameter_eV_per_shared_site": 0.121, "formation_energy_eV_per_atom": -0.241, "density_g_per_cm3": 5.53, "volume_Å3_per_atom": 24.62, "volume_above_vegards_law_percent": 0.0, "mean_nearest_neighbour_distances_Å": {"Sn–As": 2.61, "Ge–As": 2.46}}, "structure": {"cell": {"a": 5.814, "c": 11.655}, "sites": [["Zn", "4a", 0, 0, 0], [{"Sn": 0.875, "Ge": 0.125}, "4b", 0, 0, 0.5], ["As", "8d", 0.2291, 0.25, 0.125]], "relaxed_in": "r²SCAN+rVV10", "starting_structure": "one between the relaxed ZnSnAs2 and ZnGeAs2, both begun in the structure of ZnSnAs2, which is a measured one from the Crystallography Open Database"}, "ground_state": {"method": "r²SCAN+rVV10", "program": "dft", "energy_above_hull_meV_per_atom": 3}, "notes_on_the_results": {"notes": ["The structure is the supercell's average, in ZnSnAs2's symmetry, and the atoms lie up to 0.19 Å from its sites. A learned potential took the relaxation's first steps, and DFT finished it.", "The formation energy is relative to hcp Zn, grey Sn, diamond Ge and grey As."]}, "run_times": {"this_property": ["r²SCAN+rVV10 single point, 6 runs (8 atoms): from 6 s (75 k-points) to 12 s (75 k-points, spin-polarised) on 4 vCPUs (AMD EPYC), summing to 54 s.", "r²SCAN+rVV10 relaxation (8 atoms, 5×5×5 k-mesh, 5 steps): 11 s on 4 vCPUs (AMD EPYC).", "r²SCAN+rVV10 single point with band energies, 2 runs (8 atoms, 147 k-points): 7 s (bands at 3 k-points) and 15 s (bands at 70 k-points) on 4 vCPUs (AMD EPYC).", "r²SCAN+rVV10+SOC single point with band energies, 2 runs (8 atoms, 75 k-points): 11 s (bands at 8 k-points) and 13 s (with a search for the band edges over many further k-points) on 16 vCPUs (AMD EPYC).", "The learned potential PET-MAD, first guess at the structure, which DFT may not use (8 atoms): 8 s on 4 vCPUs (AMD EPYC).", "r²SCAN+rVV10 single point, 5 runs (8 atoms): from 12 s (75 k-points, spin-polarised) to 14 s (96 k-points) on 4 vCPUs (AMD EPYC), summing to 64 s.", "r²SCAN+rVV10 relaxation (8 atoms, 5×5×5 k-mesh, 5 steps): 15 s on 4 vCPUs (AMD EPYC).", "r²SCAN+rVV10 relaxation (96 atoms, 2×2×2 k-mesh, 5 steps): 2.3 min on 16 vCPUs (AMD EPYC).", "r²SCAN+rVV10 single point with band energies, 4 runs (8 atoms): from 8 s (12 k-points, bands at 4 k-points) to 12 s (147 k-points, bands at 70 k-points) on 4 vCPUs (AMD EPYC), summing to 38 s.", "r²SCAN+rVV10 single point with band energies (96 atoms, 1 k-point, bands at 1 k-point): 23 s on 16 vCPUs (AMD EPYC).", "The learned potential PET-MAD, relaxations of the shaken end members, with the choice of their supercell (96 atoms): 27 s on 4 vCPUs (Intel Xeon).", "HSE06 single point with band energies, 4 runs (8 atoms, bands at 4 k-points): from 18 s (12 k-points) to 25 s (75 k-points) on 16 vCPUs (AMD EPYC), summing to 87 s.", "icet and the learned potential PET-MAD, search for a special quasirandom structure, and its relaxation to start DFT from (96 atoms): 58 s on 4 vCPUs (AMD EPYC).", "r²SCAN+rVV10+SOC single point with band energies, 2 runs (8 atoms, 12 k-points, bands at 4 k-points): 19 to 20 s each on 4 vCPUs (AMD EPYC).", "HSE06 single point with unfolded bands (96 atoms, 1 k-point, bands at 1 k-point): 15 min on 32 vCPUs (AMD EPYC).", "Together these used 9.7 vCPU-hours.", "Of these, the runs added for a random alloy's supercell (methods run: r²SCAN+rVV10, a learned potential, HSE06, r²SCAN+rVV10+SOC) used 9.6 vCPU-hours.", "A calculation may also rest on runs that weren't added for it.", "Its runs, timed or not, include those on its pure end members."]}}